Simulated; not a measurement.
{"formula": "CsLuCdTe3", "space_group": "Cmcm", "property": "electronic permittivity and Born charges", "method": {"name": "HSE06 perturbation theory, with the ions held, on the structure from r²SCAN+rVV10", "program": "dft", "known_error": "In our tests of HSE06 on 19 crystals without moments, the electronic permittivity was typically 2% from the measured one, and at worst 35% too low."}, "notes": ["Those differ slightly, which adds to the error of any difference between the runs, and can by itself fail a check.", "The indices and the reflectance, at normal incidence, hold well below the gap and above the vibrations, and the polarisability is by Clausius and Mossotti's relation. A single permittivity is a mean over directions, and the single index and the reflectance follow from the mean electronic permittivity. The principal indices are listed lowest first, and the birefringence is their spread.", "Tensors have x along a and y in the plane of a and b, and a Born tensor is that of the atom at its site's listed position, with a row for each direction of the field. An element's sites are numbered in the structure's order.", "The structure's stability wasn't tested in HSE06.", "The values leave out spin–orbit coupling.", "The remaining notes are on the crystal's structure and ground state.", "The gap in r²SCAN+rVV10 is typically 20 to 30% too narrow, by our tests.", "With spin–orbit coupling a gap in r²SCAN+rVV10 is usually too narrow, so it needn't be nearer the real one than the gap without."], "structure": {"cell": {"a": 4.438, "b": 16.738, "c": 11.662}, "sites": [["Cs", "4c", 0, 0.2507, 0.25], ["Lu", "4a", 0, 0, 0], ["Cd", "4c", 0, 0.5422, 0.25], ["Te", "4c", 0, 0.9365, 0.25], ["Te", "8f", 0, 0.3771, 0.5419]], "relaxed_in": "r²SCAN+rVV10", "starting_structure": "a measured one from the Crystallography Open Database"}, "values": {"electronic_permittivity": 5.94, "refractive_index": 2.44, "principal_refractive_indices": [2.181, 2.531, 2.579], "birefringence": 0.399, "reflectance_below_the_gap": 0.175, "electronic_polarisability_Å3_per_formula_unit": 32.2, "electronic_permittivity_tensor": [[6.41, 0, 0], [0, 4.76, 0], [0, 0, 6.65]], "born_charges_e": [{"site": "Cs", "mean": 1.46, "tensor": [[1.11, 0, 0], [0, 1.93, 0], [0, 0, 1.33]]}, {"site": "Lu", "mean": 3.4, "tensor": [[4.34, 0, 0], [0, 1.69, 0.24], [0, 0.19, 4.18]]}, {"site": "Cd", "mean": 1.57, "tensor": [[1.87, 0, 0], [0, 0.83, 0], [0, 0, 2.01]]}, {"site": "Te1", "mean": -2.19, "tensor": [[-2.18, 0, 0], [0, -1.25, 0], [0, 0, -3.13]]}, {"site": "Te2", "mean": -2.12, "tensor": [[-2.57, 0, 0], [0, -1.6, 0.04], [0, 0.08, -2.19]]}]}, "ground_state": {"method": "r²SCAN+rVV10", "program": "dft", "energy_above_hull_meV_per_atom": 0, "magnetic_order": "none"}, "notes_on_the_results": {"notes": ["The field's first k-mesh was too coarse, so HSE06's response is from a finer one."]}, "run_times": {"this_property": ["HSE06 single point (12 atoms, 12 k-points): 17 s on 16 vCPUs (AMD EPYC).", "HSE06 DFPT permittivity and Born charges with their ground state (12 atoms, 12 k-points): 14 min on 32 vCPUs (AMD EPYC).", "r²SCAN DFPT permittivity and Born charges with their ground state (12 atoms, 12 k-points): 8.8 min on 4 vCPUs (AMD EPYC).", "r²SCAN DFPT permittivity and Born charges with their ground state (12 atoms, 48 k-points, 216-point k-mesh for the density and further k-points of its own for the field's response): 5.1 min on 16 vCPUs (Intel Xeon).", "HSE06 DFPT permittivity and Born charges with their ground state (12 atoms, 60 k-points, further k-points of its own for the field's response): 5.3 min on 32 vCPUs (AMD EPYC).", "Together these used 12 vCPU-hours."]}}